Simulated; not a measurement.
{"formula": "C4H8ClN", "space_group": "P2_1/c", "property": "band gap", "method": {"name": "HSE06, without phonons or spin–orbit coupling, but for the values that name the coupling", "program": "dft", "known_error": "In our tests on crystals of molecules or rare-gas atoms, HSE06's gap was 2 to 4.6 eV narrower than our G₀W₀'s and 3.8 narrower than one measured band gap, though 0.3 above one edge of absorption."}, "notes": ["HSE06's band edges were sought on its k-mesh, at points where the ground state's bands lie at or near their edges, and where its own levels pointed to a narrower gap. So a place that symmetry doesn't fix is usually taken from those bands, and is only rough.", "Coordinates of k are in the reciprocal axes of the conventional cell."], "structure": {"cell": {"a": 10.344, "b": 5.559, "c": 11.824, "beta": 123.28}, "sites": [["C", "4e", 0.0587, 0.1374, 0.1596], ["C", "4e", 0.102, 0.6212, 0.3831], ["C", "4e", 0.1901, 0.1622, 0.191], ["C", "4e", 0.196, 0.6763, 0.982], ["H", "4e", 0.1122, 0.6304, 0.2956], ["H", "4e", 0.1506, 0.0524, 0.9322], ["H", "4e", 0.1555, 0.5014, 0.9332], ["H", "4e", 0.1889, 0.6826, 0.0705], ["H", "4e", 0.305, 0.1824, 0.2141], ["H", "4e", 0.3777, 0.7147, 0.9509], ["H", "4e", 0.4103, 0.6479, 0.5883], ["H", "4e", 0.4213, 0.5489, 0.0865], ["N", "4e", 0.3608, 0.6993, 0.0296], ["Cl", "4e", 0.4826, 0.7029, 0.3441]], "relaxed_in": "r²SCAN+rVV10", "starting_structure": "a measured one from the Crystallography Open Database"}, "values": {"band_gap_eV": 6.83, "gap_type": "indirect, but nearly direct", "valence_top_at": "zone-boundary point k = (0.5, 0, 0)", "conduction_bottom_at": "near k = (0.51, 0.37, −0.28)", "least_direct_gap_eV": 6.86, "least_direct_gap_at": "Γ", "band_gap_with_spin_orbit_eV": 6.81}, "ground_state": {"method": "r²SCAN+rVV10", "program": "dft", "energy_above_hull_meV_per_atom": 250, "band_gap_eV": 5.84, "magnetic_order": "none"}, "notes_on_the_results": {"notes": ["The gap with spin–orbit coupling is HSE06's, less the 0.02 eV that the coupling takes from the gap in r²SCAN on this structure.", "The remaining notes are on the crystal's structure and ground state.", "Its volume ends 7% smaller than in the measured structure from which it began. The calculation leaves out thermal and zero-point expansion."]}, "run_times": {"this_property": ["HSE06 single point with band energies (56 atoms, 12 k-points, bands at 8 k-points): 27 s on 16 vCPUs (AMD EPYC).", "r²SCAN single point, 2 runs (56 atoms): 7 s (16 k-points) and 13 s (80 k-points) on 16 vCPUs (AMD EPYC).", "r²SCAN single point with band energies, 3 runs (56 atoms, 16 k-points): from 12 s (bands at 29 k-points) to 15 s (bands at 56 k-points) on 16 vCPUs (AMD EPYC), summing to 40 s.", "r²SCAN+SOC single point with band energies (56 atoms, 16 k-points, with a search for the band edges over many further k-points): 33 s on 16 vCPUs (AMD EPYC).", "Together these used 32 vCPU-minutes.", "Of these, the runs added for a study of the band edges with spin–orbit coupling (methods run: r²SCAN, r²SCAN+SOC) used 25 vCPU-minutes.", "A calculation may also rest on runs that weren't added for it."]}}